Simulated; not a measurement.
{"formula": "BiTe", "space_group": "P-3m1", "property": "pair of antisites", "of": {"defect": "Bi and Te on each other's sites", "charge": 0}, "method": {"name": "r²SCAN+rVV10 supercell, relaxed in a fixed cell", "program": "dft", "known_error": "It wasn't checked against measurement; in seven tests a larger cell changed it by up to 0.34 eV, and may change it by more where the two atoms aren't neighbours or leave their sites."}, "notes": ["Two nearby atoms of unlike elements, from among Bi and Te, were exchanged in a supercell of 84 atoms that repeats every 11.7 Å, and all atoms were relaxed in the fixed cell.", "An element's sites are numbered in the order in which the structure lists them.", "The values leave out spin–orbit coupling."], "caution": "The crystal's structure or ground state is in some doubt; see the notes after the results.", "structure": {"cell": {"a": 4.422, "c": 24.746}, "sites": [["Bi", "2c", 0, 0, 0.1277], ["Bi", "2d", "1/3", "2/3", 0.2911], ["Bi", "2d", "1/3", "2/3", 0.5335], ["Te", "2c", 0, 0, 0.3604], ["Te", "2d", "1/3", "2/3", 0.0593], ["Te", "2d", "1/3", "2/3", 0.7902]], "relaxed_in": "r²SCAN+rVV10", "starting_structure": "a measured one from the Crystallography Open Database"}, "values": {"energy_to_exchange_two_nearby_atoms_eV": 0.11}, "ground_state": {"method": "r²SCAN+rVV10", "program": "dft", "energy_above_hull_meV_per_atom": 4, "magnetic_order": "none"}, "notes_on_the_results": {"notes": ["The cheapest pair is Bi3–Te1 (3.66 Å), whose exchange takes 0.11 eV.", "The mean distance to the atoms that were nearest to each site goes from 3.04 to 3.00 Å with Te on Bi3's site (3 Bi) and from 3.08 to 3.08 Å with Bi on Te1's site (3 Bi).", "A learned potential (PET-OMat) gave DFT its first guesses, and found no other low minimum by pushing the atoms around this pair, leaving aside any in which it goes back. Also relaxed: Bi3–Te3 (6.35 Å), 0.41 eV higher; Bi2–Te1 (3.08 Å), 1.15 eV higher; Bi1–Te2 (3.06 Å), 1.20 eV higher. Further pairs were relaxed only with that potential, which puts Bi2–Te2 (5.74 Å), Bi1–Te1 (5.76 Å), Bi2–Te3 (3.25 Å) and Bi1–Te3 (3.26 Å) higher, though it can misrank them.", "The remaining notes are on the crystal's structure and ground state.", "The ground state's bands, in r²SCAN+rVV10, touch or overlap only slightly, and that functional can close a real gap.", "Spin–orbit coupling takes the ground state's density of states at the Fermi level from 0.02 to 0.07 per eV per atom."]}, "run_times": {"this_property": ["The learned potential PET-OMat, relaxations of a supercell with an antisite pair (84 atoms, 8 defect positions): 34 s on 16 vCPUs (Intel Xeon).", "r²SCAN+rVV10 relaxation in a fixed cell, 5 runs (84 atoms, 4 k-points): from 67 s to 1.8 min (both of those: 5 steps) on 16 vCPUs (AMD EPYC), summing to 7.2 min.", "r²SCAN+rVV10 single point, 9 runs (84 atoms): from 76 s (4 k-points, spin-polarised) to 3.4 min (24 k-points) on 16 vCPUs (AMD EPYC), summing to 16 min.", "r²SCAN+rVV10 single point, 2 runs (12 atoms): 11 s (28 k-points) and 33 s (168 k-points) on 4 vCPUs (AMD EPYC).", "Together these used 6.4 vCPU-hours.", "Its runs, timed or not, include those on the perfect crystal."]}}